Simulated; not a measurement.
{"formula": "Ca2ZnO3", "space_group": "Cmc2_1", "property": "elastic stiffness", "method": {"name": "r²SCAN, from the stresses under strains of about 1% with the atoms relaxed, at 0 K", "program": "dft", "known_error": "In our tests of r²SCAN on semiconductors and insulators without moments, the bulk modulus was typically 6% from the measured one (167 crystals), and the shear modulus 4%, mostly too high (57)."}, "notes": ["The constants are the independent ones, in Voigt's notation, with x along a and y in the plane of a and b.", "The first three moduli are a polycrystal's, as Hill's means of Reuss's and Voigt's bounds, and they give the sound speeds and the Debye temperature. The hydrostatic bulk modulus is a single crystal's, in the limit of zero pressure. The minimum conductivity is Cahill's estimate of what vibrations alone would carry in the same solid fully disordered, at high temperature, and isn't the crystal's.", "An elastically stable crystal can still have unstable vibrations.", "The remaining notes are on the crystal's structure and ground state.", "The gap in r²SCAN is typically 20 to 30% too narrow, by our tests."], "caution": "Some of these results are doubtful; see the notes after them.", "structure": {"cell": {"a": 11.246, "b": 6.483, "c": 4.83}, "sites": [["Ca", "8b", 0.1601, 0.1772, 0], ["Zn", "4a", 0, 0.3382, 0.4701], ["O", "4a", 0, 0.3683, 0.051], ["O", "8b", 0.1536, 0.1766, 0.5095]], "relaxed_in": "r²SCAN", "starting_structure": "a calculated one from the Alexandria database"}, "values": {"bulk_modulus_GPa": 101, "shear_modulus_GPa": 32.5, "young_modulus_GPa": 88.1, "poisson_ratio": 0.36, "elastically_stable": true, "elastic_constants_GPa": {"C11": 147, "C12": 116, "C13": 63.0, "C22": 151, "C23": 68.7, "C33": 135, "C44": 59.5, "C55": 53.7, "C66": 15.3}, "density_g_per_cm3": 3.65, "hydrostatic_bulk_modulus_GPa": 99.7, "bulk_modulus_bounds_GPa": [99.7, 103], "shear_modulus_bounds_GPa": [26.9, 38.0], "universal_anisotropy_index": 2.1, "bulk_over_shear_modulus": 3.12, "young_moduli_along_x_y_z_GPa": [56.4, 55.6, 102], "linear_compressibilities_along_x_y_z_per_TPa": [3.14, 1.98, 4.92], "longitudinal_sound_speed_km_per_s": 6.3, "transverse_sound_speed_km_per_s": 2.98, "mean_sound_speed_km_per_s": 3.36, "debye_temperature_K": 408, "minimum_lattice_thermal_conductivity_W_per_m_K": 1.1}, "ground_state": {"method": "r²SCAN", "program": "dft", "energy_above_hull_meV_per_atom": 100, "magnetic_order": "none"}, "notes_on_the_results": {"notes": ["The crystal is so anisotropic that its polycrystal's shear modulus, and what follows from that, is only a rough guide."]}, "run_times": {"this_property": ["r²SCAN relaxation in a fixed cell for the elastic constants, 7 runs (12 atoms, 120 k-points): from 6 s (1 step) to 16 s (4 steps) on 16 vCPUs (AMD EPYC), summing to 89 s."]}}